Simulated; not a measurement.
{"property": "migration barrier of a dopant or an impurity", "host": "HfSiO4", "host_structure": "zircon-type", "guest": "Fe", "defect": "interstitial Fe", "charge": 0, "unpaired_electrons": 2, "choice_of_charge": "A rough first look in r²SCAN tried the charges +3, +2, +1 and 0. This one was taken as the lowest of those over part of the gap. It needn't be the stable one at a given Fermi level.", "definition": "The highest point of the lowest path that was found on which the guest can travel without end in at least one direction, counted from the defect's lowest form (a form is a relaxed local minimum), at a fixed charge and spin. As for diffusion in equilibrium, the path needn't pass through that form, though a guest that starts there has to get out of it first. The guest may take a host atom's site while that atom stays beside it (within 3.3 Å for the lowest form, unless the path has a lower one, and about 4.7 Å on the way, or 0.3 Å more in the larger cell). It leaves out the energy to form the defect, and any trapping at others.", "method": "Plane-wave PAW DFT in our DFT code, on the host's r²SCAN lattice, with the supercell fixed and all atoms free. Forms were relaxed from many starts and joined by climbing-image elastic bands, in r²SCAN at 420 eV, in 96 sites with one mean-value k-point. The search then went on from its low forms and hops in 324 sites with the Γ point. In all it took 77 relaxations and 39 bands in r²SCAN. r²SCAN's barrier is from single points on the deciding structures, at 520 eV with one mean-value k-point. HSE06's adds to each of those the change from r²SCAN to HSE06 in the 96-site cell, where both relaxed the forms and the bands. HSE06 had no search of its own. The number of unpaired electrons was held, and a path on which it changes could be lower. There is no zero-point, thermal, spin–orbit or added dispersion term.", "known_errors": "Against measured barriers of interstitials, r²SCAN missed 13 in covalent semiconductors, mostly silicon, by 0.11 eV on average (at worst 0.75 too low); 5 of H, Li and He in TiO₂, SnO₂ and In₂O₃ by 0.42 eV on average (at worst 1.15 too low); and 10 loosely measured ones, most in nitrides, by 0.43 eV on average (at worst 1.15 too low). HSE06 did about as well. None was of a halogen or in HfO₂, ZrO₂ or Al₂O₃, and a measured barrier can include trapping or be along a harder direction. The search can miss a lower form or path. A second one, with other random starts and twice the effort, moved 3 of 97 barriers by over 0.1 eV. VASP, on the same structures, came within 0.02 eV of 18 r²SCAN barriers of closed-shell defects in hosts with a gap, on average, and 0.11 at worst.", "migration_barrier_eV": {"r2SCAN": 0.43, "HSE06": 0.36}, "r2SCAN_barrier_is_for_travel": "along [0 0 1]", "directions": {"about": "These are r²SCAN's as relaxed, and those by extent count from form A. Directions and planes are in the conventional cell, and stand for their equivalents, which together may span more dimensions than one path does. All but the lowest had a lighter search, and so are upper bounds.", "r2SCAN_barriers_by_extent_of_travel_eV": {"along [0 0 1]": 0.43, "in all three dimensions": 2.62}}, "path": {"about": "Structures and energies here are r²SCAN's as relaxed, before the final single points, and energies count from form A. A letter stands for all of a form's copies by symmetry, and a hop may be taken either way. Up to five of the lowest forms are listed, with those on the path. Other atoms than those named may lie well off their sites.", "forms": {"A": {"r2SCAN_energy_eV": 0.0, "is": "Fe between the sites. Nearest to the guest are 4 O at 2.00 to 2.15 Å, 2 O at 2.46 Å and 2 Si at 2.50 Å."}, "B": {"r2SCAN_energy_eV": 0.26, "is": "Fe between the sites. Nearest to the guest are 1 O at 1.90 Å, 3 O at 2.11 to 2.14 Å and 1 Si at 2.35 Å."}}, "hops": [{"hop": 1, "between": ["A", "B"], "largest_moves": "Fe by 0.9 Å", "r2SCAN_energies_along_it_eV": [0.0, 0.11, 0.43, 0.32, 0.26], "is_the_highest": true, "its_moments_or_occupations_change_on_the_way": true}, {"hop": 2, "between": ["A", "B"], "largest_moves": "Fe by 0.7 Å", "r2SCAN_energies_along_it_eV": [0.0, 0.05, 0.18, 0.26, 0.26]}], "a_sequence_of_hops_that_repeats": [1, 2], "at_the_highest_saddle": "Nearest to the guest are 5 O at 1.94 to 2.35 Å."}, "r2SCAN_as_relaxed_by_sites_in_the_supercell_eV": {"96": 0.44, "324": 0.43, "96, for the larger cell's form and saddle": 0.44}, "structures": {"about": "The cells are the host's r²SCAN ones. The atoms are those within 4.5 Å of the guest, in Å from it, as r²SCAN relaxed them. The saddle needn't lie beside the lowest form.", "space_group": "I4_1/amd (141)", "conventional_cell_ang": [[6.582, 0.0, 0.0], [0.0, 6.582, 0.0], [0.0, 0.0, 5.971]], "supercell_ang": [[-9.872, 9.872, 8.957], [9.872, -9.872, 8.957], [9.872, 9.872, -8.957]], "lowest_form": ["Fe 0.00 0.00 0.00", "O -1.93 0.44 0.32", "O 1.93 0.43 -0.32", "O -0.44 -1.74 -1.19", "O 0.43 -1.74 1.19", "O 0.44 1.60 1.81", "O -0.44 1.61 -1.81", "Si -1.70 1.67 -0.75", "Si 1.70 1.67 0.75", "Hf 1.70 -1.72 -0.78", "Hf -1.70 -1.73 0.78", "O -1.66 -0.46 2.66", "O 1.66 -0.46 -2.66", "Hf -1.68 1.62 2.25", "Hf 1.68 1.62 -2.25", "Si 1.67 -1.69 2.25", "Si -1.67 -1.69 -2.25", "O -1.66 2.86 0.34", "O 1.66 2.86 -0.34", "O 2.88 -1.71 1.17", "O -2.88 -1.71 -1.17", "O 1.66 -0.46 3.30", "O -1.66 -0.46 -3.30", "O -2.87 1.69 -1.86", "O 2.87 1.69 1.86", "O -1.65 -3.79 0.35", "O 1.65 -3.79 -0.35", "O -3.77 -1.68 1.17", "O 3.77 -1.68 -1.17", "O 1.67 -2.90 -2.68", "O -1.67 -2.90 2.68", "Hf 1.65 1.61 3.74", "Hf -1.65 1.61 -3.74", "Si 1.65 -1.67 -3.74", "Si -1.65 -1.67 3.74", "O -0.43 1.61 4.14", "O 0.43 1.61 -4.14", "O -3.75 1.65 1.85", "O 3.75 1.65 -1.85"], "highest_saddle": ["Fe 0.00 0.00 0.00", "O -0.24 1.79 -0.72", "O -1.73 -0.67 0.89", "O 1.96 -0.61 0.21", "O -0.31 -1.83 -1.26", "O 0.58 1.54 1.68", "Si -1.58 -1.88 -0.22", "Hf 1.89 1.58 -0.25", "Hf -1.56 1.55 1.32", "Si -1.50 1.51 -1.72", "O 1.83 0.28 -2.15", "Si 1.81 -1.83 1.28", "O 0.57 -1.78 2.32", "Hf 1.83 -1.80 -1.72", "O -2.71 1.50 -0.62", "O -1.49 0.29 -2.79", "O 1.79 -3.03 0.19", "O -1.50 0.28 3.18", "O -1.52 -3.07 0.87", "O -2.74 -1.86 -1.33", "Si 1.80 1.51 2.75", "Hf -1.53 -1.82 2.79", "O 3.03 1.54 1.70", "O 1.89 2.74 -2.17", "Hf -1.51 -1.80 -3.22", "Si 1.82 1.50 -3.22", "O -1.53 3.61 0.89", "O 1.81 3.64 0.18", "O 0.58 -1.79 -3.61", "O -1.56 2.71 -2.82", "O 1.80 0.28 3.82", "O 3.01 -1.85 2.38", "O 3.95 1.47 -0.64", "O -3.62 1.49 1.70", "O -1.51 2.72 3.21", "O 3.89 -1.82 -1.31"]}, "warnings_in_any_run_including_those_set_aside": {"cutoff_below_recommended": "The cutoff of 420 eV is below the recommended 500 eV.", "changed_orbitals": "An atom's p, d or f electrons moved to other orbitals or atoms between two SCF runs.", "changed_spin": "The magnetic moment of an atom or the cell changed by 0.5 Bohr magnetons between two SCF runs.", "neb_electronic_states": "The barrier may be based on energies from two different electronic states.", "neb_end_point": "The last end point is at least 0.156 eV higher than another geometry on the same side of the energy maximum, so the barrier from this end point is underestimated.", "barrier_in_doubt": "The path is highest at an end point, so it has no barrier, to the accuracy of force_tolerance."}, "run_times": ["a first look at one charge, with several r²SCAN relaxations side by side, in our DFT code (97 atoms): 942 s on 16 vCPUs (AMD EPYC).", "a stretch of the search, which is many r²SCAN relaxations and elastic bands, in our DFT code, 3 runs (97 atoms): 6,167 to 6,417 s each on 16 vCPUs (AMD EPYC).", "r²SCAN single point, in our DFT code, 4 runs (97 atoms): 17 to 32 s each on 16 vCPUs (AMD EPYC, Intel Xeon).", "a stretch of the search, which is many r²SCAN relaxations and elastic bands, in our DFT code, 2 runs (325 atoms): 1,716 to 7,020 s each on 32 vCPUs (AMD EPYC).", "r²SCAN single point, at the higher cutoff and on the finer mesh, in our DFT code, 3 runs (325 atoms): 336 to 556 s each on 16 vCPUs (AMD EPYC).", "relaxations in r²SCAN and then in HSE06, in our DFT code (97 atoms): 275 s on 16 vCPUs (AMD EPYC).", "elastic bands in r²SCAN and then in HSE06, with their ends' relaxations, in our DFT code, 2 runs (97 atoms): 2,031 to 3,187 s each on 16 vCPUs (AMD EPYC).", "HSE06 single point, in our DFT code (97 atoms): 213 s on 16 vCPUs (AMD EPYC)."]}